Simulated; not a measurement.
{"series": "O2* → 2 O* on Rh(111)", "what_changes": "the layer that covers the face", "about": "These values are gathered from the members' own records, and the series may have further members that aren't given here. A pair of members is compared in the methods that have both. The methods disagree on it if two put it in opposite orders, each by more than any stated margin, and it's otherwise too close to tell if one is within that margin. Signs are counted likewise. A percentage is null where the mean size is within the margin. Agreement between methods doesn't show that they're right.", "quantities": [{"quantity": "the top above the free molecule, in eV", "methods_and_checks": ["Plane-wave PAW DFT. rev-vdW-DF2 made the structures and vibrations, from starts that learned potentials proposed, and r²SCAN+rVV10, optB88-vdW and RPBE are single points on those structures. optB88-vdW is close kin to rev-vdW-DF2, so their agreement shows little. RPBE has no dispersion, so it binds large fragments too weakly, to the slab and to each other. A star marks what is adsorbed. Energies are electronic, with no zero-point energy unless they say so. PET-MAD ran with D3 dispersion. A covered cell keeps its whole layer, and no barrier to getting through that is counted. Against 15 barriers of small molecules on Ru, Rh, Ir and NiAl, derived from measurements (three are those of functionals that match molecular beams, one of them RPBE), the mean absolute error was 0.41 eV (46% of the mean size) in rev-vdW-DF2, 0.50 (55%) in r²SCAN+rVV10, 0.35 (39%) in optB88-vdW and 0.16 (18%) in RPBE. On average rev-vdW-DF2 put the 7 from the gas 0.56 eV (77%) too low, the 5 splittings on the surface 0.29 eV (31%) too low and the 3 recombinations 0.28 eV (22%) too high. In rev-vdW-DF2, 29 differences between them of over 0.2 eV (0.87 on average) were 58% off, and 86% had the right sign. So rev-vdW-DF2 missed our pass mark (0.2 eV and 25%, with differences under 50% off and 85% right in sign). RPBE met it. Trends between faces are barely tested. No measured case had a halogen, a precursor or a large ligand, or was on Mo or a silicide. That check is of clean faces. Among spectators only two values were checked, water's binding among O on Ru and CO's barrier to burning among O on Rh (with 0.44 of a layer, against the measured 0.5), and the mean absolute error was 0.18 eV (20% of the mean size) in rev-vdW-DF2, 0.33 (37%) in r²SCAN+rVV10, 0.18 (21%) in optB88-vdW and 0.27 (30%) in RPBE. These are too few for a pass."], "members": [{"member": "none", "rev-vdW-DF2": -1.61, "r²SCAN+rVV10": -1.56, "optB88-vdW": -1.66, "RPBE": -0.81}, {"member": "(Cp)*, 2 in the cell, or 1.3 a nm² (Cp is cyclopentadienyl, C5H5)", "note": "Its own record lists doubts.", "rev-vdW-DF2": -1.78, "r²SCAN+rVV10": -1.72, "optB88-vdW": -1.83, "RPBE": -0.87}, {"member": "acac*, 2 in the cell, or 1.3 a nm² (acac is acetylacetonate, C5H7O2)", "note": "Its own record lists doubts.", "rev-vdW-DF2": -1.73, "r²SCAN+rVV10": -1.67, "optB88-vdW": -1.78, "RPBE": -0.85}, {"member": "hfac*, 2 in the cell, or 1.3 a nm² (hfac is hexafluoroacetylacetonate, C5HO2F6)", "note": "Its own record lists doubts.", "rev-vdW-DF2": -1.57, "r²SCAN+rVV10": -1.51, "optB88-vdW": -1.61, "RPBE": -0.76}, {"member": "(Cp)*, 3 in the cell, or 1.9 a nm² (Cp is cyclopentadienyl, C5H5)", "note": "Its own record lists doubts.", "rev-vdW-DF2": -1.86, "r²SCAN+rVV10": -1.81, "optB88-vdW": -1.93, "RPBE": -0.93}, {"member": "(EtCp)*, 3 in the cell, or 1.9 a nm² (EtCp is ethylcyclopentadienyl, C7H9)", "note": "Its own record lists doubts.", "rev-vdW-DF2": -1.9, "r²SCAN+rVV10": -1.86, "optB88-vdW": -1.98, "RPBE": -0.94}, {"member": "(MeCp)*, 3 in the cell, or 1.9 a nm² (MeCp is methylcyclopentadienyl, C6H7)", "note": "Its own record lists doubts.", "rev-vdW-DF2": -1.84, "r²SCAN+rVV10": -1.79, "optB88-vdW": -1.91, "RPBE": -0.94}, {"member": "acac*, 3 in the cell, or 1.9 a nm² (acac is acetylacetonate, C5H7O2)", "note": "Its own record lists doubts.", "rev-vdW-DF2": -1.72, "r²SCAN+rVV10": -1.64, "optB88-vdW": -1.8, "RPBE": -0.81}, {"member": "CH2CHCH2*, 2 in the cell, or 2.0 a nm²", "note": "Its own record lists doubts.", "rev-vdW-DF2": -1.78, "r²SCAN+rVV10": -1.75, "optB88-vdW": -1.84, "RPBE": -0.86}, {"member": "Me-amd*, 4 in the cell, or 2.5 a nm² (Me-amd is N,N'-dimethylacetamidinate, C4H9N2)", "note": "Its own record lists doubts.", "rev-vdW-DF2": -1.93, "r²SCAN+rVV10": -1.9, "optB88-vdW": -2.01, "RPBE": -0.96}, {"member": "CH2CHCH2*, 3 in the cell, or 3.0 a nm²", "note": "Its own record lists doubts.", "rev-vdW-DF2": -1.8, "r²SCAN+rVV10": -1.78, "optB88-vdW": -1.86, "RPBE": -0.76}, {"member": "PF3*, 3 in the cell, or 3.0 a nm²", "note": "Its own record lists doubts.", "rev-vdW-DF2": -1.6, "r²SCAN+rVV10": -1.56, "optB88-vdW": -1.66, "RPBE": -0.73}, {"member": "Cl*, 4 in the cell, or 4.0 a nm²", "note": "Its own record lists doubts.", "rev-vdW-DF2": -1.36, "r²SCAN+rVV10": -1.24, "optB88-vdW": -1.42, "RPBE": -0.47}, {"member": "CO*, 6 in the cell, or 6.0 a nm²", "note": "Its own record lists doubts.", "rev-vdW-DF2": -1.3, "r²SCAN+rVV10": -1.25, "optB88-vdW": -1.44, "RPBE": -0.54}, {"member": "Cl*, 6 in the cell, or 6.0 a nm²", "note": "Its own record lists doubts.", "rev-vdW-DF2": -0.99, "r²SCAN+rVV10": -0.82, "optB88-vdW": -1.08, "RPBE": -0.12}, {"member": "O*, 6 in the cell, or 6.0 a nm²", "note": "Its own record lists doubts.", "rev-vdW-DF2": -0.92, "r²SCAN+rVV10": -0.83, "optB88-vdW": -0.96, "RPBE": -0.02}, {"member": "P*, 6 in the cell, or 6.0 a nm²", "note": "On the lowest proposed path DFT found no saddle, and its start relaxed straight to the products.", "rev-vdW-DF2": -1.17, "r²SCAN+rVV10": -1.09, "optB88-vdW": -1.21, "RPBE": -0.65}, {"member": "CO*, 10 in the cell, or 9.9 a nm²", "note": "Its own record lists doubts.", "rev-vdW-DF2": -0.86, "r²SCAN+rVV10": -0.82, "optB88-vdW": -0.94, "RPBE": 0.32}, {"member": "O*, 10 in the cell, or 9.9 a nm²", "note": "Its own record lists doubts. ", "rev-vdW-DF2": 0.17, "r²SCAN+rVV10": 0.33, "optB88-vdW": 0.16, "RPBE": 1.09}, {"member": "O*, 12 in the cell, or 11.9 a nm²", "note": "Its own record lists doubts.", "rev-vdW-DF2": 0.05, "r²SCAN+rVV10": 0.04, "optB88-vdW": 0.02, "RPBE": 1.0}], "agreement": {"margin": 0.05, "all methods but RPBE": {"on_each_member's_sign": {"agree": 19, "disagree": 0, "too_close_to_tell": 1}, "on_each_pair's_order": {"agree": 169, "disagree": 0, "too_close_to_tell": 21}}, "all methods": {"on_each_member's_sign": {"agree": 17, "disagree": 1, "too_close_to_tell": 2}, "on_each_pair's_order": {"agree": 155, "disagree": 5, "too_close_to_tell": 30}}, "r²SCAN+rVV10 against rev-vdW-DF2": {"on_each_member's_sign": {"agree": 19, "disagree": 0, "too_close_to_tell": 1}, "on_each_pair's_order": {"agree": 171, "disagree": 0, "too_close_to_tell": 19}, "mean_difference": 0.0635, "mean_absolute_difference_as_percent_of_the_mean_size": 4.6, "mean_absolute_difference_in_changes_between_members_as_percent_of_their_mean_size": 7.5}, "optB88-vdW against rev-vdW-DF2": {"on_each_member's_sign": {"agree": 19, "disagree": 0, "too_close_to_tell": 1}, "on_each_pair's_order": {"agree": 173, "disagree": 0, "too_close_to_tell": 17}, "mean_difference": -0.062, "mean_absolute_difference_as_percent_of_the_mean_size": 4.4, "mean_absolute_difference_in_changes_between_members_as_percent_of_their_mean_size": 4.6}, "RPBE against rev-vdW-DF2": {"on_each_member's_sign": {"agree": 17, "disagree": 1, "too_close_to_tell": 2}, "on_each_pair's_order": {"agree": 161, "disagree": 4, "too_close_to_tell": 25}, "mean_difference": 0.895, "mean_absolute_difference_as_percent_of_the_mean_size": 64.0, "mean_absolute_difference_in_changes_between_members_as_percent_of_their_mean_size": 19.7}}}]}